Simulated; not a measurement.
{"formula": "Ba2Si", "space_group": "Pnma", "property": "point defect", "of": {"defect": "P on Si's site"}, "method": {"name": "HSE06 supercell at one k-point, with the atoms held where r²SCAN left them after a search in PBEsol, and corrected for its size", "program": "VASP 6.6.1, with our DFT code for the band gap and the permittivities, and pydefect 0.10.1 for the correction"}, "notes": ["Only the nearest neighbours are listed, so longer bonds may be left out.", "A shallow level's depth isn't the hybrid's own, since the model takes its mass and permittivity from the study in r²SCAN."], "caution": "Some of these results are doubtful; see the notes after them.", "values": {"host_band_gap_eV": 0.3, "stable_charges": [1, 0], "further_charges_may_be_stable": true, "transition_levels": [{"charges": "+1/0", "above_valence_band_eV": 0.3, "below_conduction_band_eV": 0.0, "kind": "shallow donor"}]}, "structure": {"cell": {"a": 8.465, "b": 5.411, "c": 10.121}, "sites": [["Ba", "4c", 0.0189, 0.25, 0.1715], ["Ba", "4c", 0.1464, 0.25, 0.5835], ["Si", "4c", 0.2492, 0.25, 0.9003]], "relaxed_in": "r²SCAN", "starting_structure": "a calculated one from the Materials Project"}, "ground_state": {"method": "r²SCAN", "program": "our DFT code", "energy_above_hull_meV_per_atom": 0, "magnetic_order": "none"}, "notes_on_the_results": {"notes": ["Charges from +1 to −1 were calculated, in a supercell of 48 atoms whose images lie 13.2 Å apart. There, at one mean-value k-point, away from Γ, VASP relaxed ten defect structures with PBEsol, and then, with r²SCAN, the best at each charge that the defect held. A relaxation stops, often at its first step in the second functional, once it is predicted to gain under 4 meV more in the first or 8 meV in the second, and that gain is counted. One that runs out of steps may have up to 50 meV left. The size correction (after Kumagai and Oba) uses a static permittivity of 26 to 39 by axis, from our DFT code's perturbation theory with r²SCAN. That functional gives this crystal a direct gap of only 0.16 eV, so the permittivity is a rough one, from a coarse k-mesh that avoids the points of high symmetry.", "VASP then ran HSE06 on two of the defect's structures and on the perfect cell, with the atoms held. Those are the states that were stable in r²SCAN or might become so, and the hybrid hasn't tested any other charge. The valence-band top is the perfect cell's highest level, moved by r²SCAN's step from its k-point to the true top, and the gap of 0.3 eV is HSE06's by our DFT code.", "As the Fermi level rises through the gap, the defect's charge goes from +1 to 0. (+1/0) is shallow: no deeper state of its electron was found, and a hydrogen-like model with a calculated band mass of 0.27 free-electron masses binds it by under 0.01 eV. No negative state was found to be stable in the gap.", "Counting from the valence-band top, the study from r²SCAN's energies, in the same gap, has (+1/0) shallow, under 0.01 eV from the conduction-band bottom by a hydrogen-like model.", "At a charge of +1, it has 7 Ba at 3.28 to 3.60 Å, where Si had 7 Ba at 3.32 to 3.60 Å.", "In HSE06 some of the charge is in a band at a charge of 0, so that state is left out.", "At a charge of −1 the extra electrons spread widely from each of the search's usual starting structures that settled in PBEsol, whose conduction band lies too low. So four distorted starting structures were relaxed again at a k-point where that band lies 0.26 eV higher. None gave a settled structure with those electrons localised in the gap. A DX centre isn't ruled out.", "These further numbers aren't settled. A state at a charge of 0 isn't counted, since some of the charge is in a band. If it is counted, then by HSE06's own states, at +1 and 0, (+1/0) lies 0.30 eV inside the conduction band. The energy of so spread an electron depends on the cell. At its one k-point, the perfect crystal's lowest empty level lies 0.46 eV above the conduction-band bottom, and the electron gains up to 0.07 eV by exchange with itself.", "The remaining notes are on the crystal's structure and ground state.", "In r²SCAN, a gap as narrow as this crystal's is often half the real one, or less."], "on_the_method": {"known_error": "Twenty donors' levels were 0.13 eV from measured ones on average, but the eight deeper than 0.1 eV were 0.3 off and the worst 1.2."}}, "run_times": {"this_property": ["Our DFT code, r²SCAN single point, 2 runs (12 atoms): 10 s (24 k-points) and 18 s (90 k-points) on 4 vCPUs (Intel Xeon).", "Our DFT code, HSE06 single point with band energies, 2 runs (12 atoms, 32 k-points): 69 s (bands at 2 k-points) and 92 s (bands at 4 k-points) on 32 vCPUs (Intel Xeon).", "Our DFT code, r²SCAN single point with band energies (12 atoms, 54 k-points, bands at 4 k-points): 15 s on 4 vCPUs (Intel Xeon).", "Our DFT code, r²SCAN DFPT permittivity and Born charges with their ground state (12 atoms, 24 k-points): 3.1 min on 16 vCPUs (Intel Xeon).", "Our DFT code, r²SCAN DFPT Γ-point phonons with their ground state (12 atoms, 24 k-points): 5.2 min on 16 vCPUs (Intel Xeon).", "pydefect, finite-size charge corrections, 10 runs: 2 to 3 s each on 4 vCPUs, summing to 21 s.", "Its runs, timed or not, include those on the perfect crystal, and the semilocal search for the defect's structures."]}}